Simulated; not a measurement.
{"formula": "BeO", "space_group": "P4_2/mnm", "property": "phonon-limited carrier mobility", "of": {"carriers": "electrons"}, "method": {"name": "Iterated Boltzmann equation with all phonons and electron–phonon matrix elements in PBEsol at the structure given, dipoles and quadrupoles included, on bands that our own script fitted to HSE06's, without spin–orbit coupling", "program": "ABINIT 10.8.3, and our DFT code for HSE06's bands", "known_error": "It leaves out defects, dopants, polarons and two-phonon scattering, and in our tests ten mobilities of crystals without oxygen came out 0.7 to 3.2 times those measured, and those of KTaO₃'s and anatase's electrons, which lie in bands of d states, five and eight times."}, "notes": ["The conductivity mass is the harmonic mean over three axes.", "Values without an axis are means over directions.", "The acoustic phonons' share is that of the resistivity's mean over directions, on the coarser mesh of wavevectors.", "The remaining notes are on the crystal's structure and ground state.", "A real form can lie above another if it is made at high pressure or temperature. DFT can also misrank two forms, as r²SCAN puts rutile above anatase, and hcp Co above bcc.", "The gap in r²SCAN is typically 20 to 30% too narrow, by our tests."], "caution": "The crystal's structure or ground state is in some doubt; see the notes after the results.", "values": {"drift_mobility_300K_cm2_per_V_s": 440, "drift_mobility_by_axis_300K_cm2_per_V_s": {"a": 410, "c": 510}, "weighted_mobility_300K_cm2_per_V_s": 200, "diffusion_coefficient_300K_cm2_per_s": 11, "momentum_relaxation_time_300K_fs": 150, "acoustic_branches_share_of_resistance_to_nearest_5_percent": 30, "conductivity_mass_300K_in_electron_masses": 0.59, "conductivity_mass_by_axis_300K_in_electron_masses": {"a": 0.61, "c": 0.54}, "density_of_states_mass_of_all_valleys_300K_in_electron_masses": 0.58, "effective_density_of_states_300K_1e19_per_cm3": 1.1, "modelled_seebeck_coefficient_at_1e18_per_cm3_300K_microvolt_per_K": -380, "modelled_highest_power_factor_300K_microwatt_per_cm_K2": 23, "electronic_permittivity": 2.8, "static_permittivity": 6.8, "highest_phonon_energy_meV": 144}, "structure": {"cell": {"a": 4.604, "c": 2.683}, "sites": [["Be", "4f", 0.1733, 0.1733, 0], ["O", "4g", 0.1888, 0.8112, 0]], "relaxed_in": "r²SCAN", "starting_structure": "a calculated one from the Materials Project"}, "ground_state": {"method": "r²SCAN", "program": "our DFT code", "energy_above_hull_meV_per_atom": 15, "magnetic_order": "none"}, "notes_on_the_results": {"notes": ["The electrons lie in one valley at Γ.", "The permittivities are PBEsol's, with its gap widened by 1.96 eV, as much as HSE06 widens it between PBEsol's edges. 1/ε∞ − 1/ε₀, together with the polar phonons' energy, sets how strongly those of long wavelength scatter. At shorter wavelengths the scattering keeps more of PBEsol's own screening.", "The Seebeck coefficient and the power factor are from a model with these carriers alone, in which the conductivity is a power of the energy, fitted to the Boltzmann equation's solution. The power factor is the highest within the doping that the model covers, at about 10¹⁹ per cm³. The model leaves out scattering by dopants, screening by their carriers, and phonon drag. In our tests on 19 samples of seven crystals, within the doping that it covers, it gave 0.3 to 1.4 times the measured Seebeck coefficients, and typically 0.8 times. It gave 1.2 to 6 times four measured power factors. Whether a crystal with so wide a gap can be doped that far isn't calculated.", "With PBEsol's own bands (conductivity mass 0.61 mₑ) and electronic permittivity (3.0), the mobility would be about the same. With a third as many wavevectors for the carriers, the mobility is 3% higher. That is for the mean. The coarser mesh gives 430 in the basal plane and 520 along c.", "The remaining notes are on the crystal's structure and ground state.", "The crystal lies 15 meV per atom above another structure of this formula, a measured one (COD 9008861) in space group P6_3mc."]}, "run_times": {"this_property": ["ABINIT, PBEsol search for band valleys with its ground state (8 atoms): 97 s on 32 vCPUs (AMD EPYC).", "ABINIT, PBEsol DFPT electron–phonon coupling with its ground state and iterative Boltzmann mobilities (8 atoms, 96-point q-mesh, k-meshes up to 38×38×70 near the band edge): 31 min on 60 vCPUs (Intel Xeon)."]}}